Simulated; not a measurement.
{"formula": "BaAlUO5", "space_group": "C2/c", "property": "magnetic ordering temperature, exchange couplings and magnons", "method": {"name": "r²SCAN+U (U = 1 eV on uranium) fit to collinear orders' energies, with a classical Monte Carlo", "program": "The DFT code and UppASD 6.0.2", "known_error": "Our tests had too few crystals with such spins to give its error."}, "notes": ["These values belong to the calculated collinear order, which may well not be the real one, and another order would have others.", "The couplings are from the energies of collinear orders, with the relaxed crystal held. 16 runs were made, in cells of up to 32 atoms. The k-meshes have 20 to 45 points.", "The Curie–Weiss temperature is much rougher than an ordering temperature, and can have the wrong sign where couplings compete.", "With the same couplings, quantum spins S would have mean-field and Curie–Weiss temperatures (S + 1)/S times as large as these classical ones.", "With a U the couplings and magnons may still be too strong. Classical spins order too low, which can hide that in the temperature.", "The remaining notes are on the crystal's structure and ground state.", "The ground state's moments on uranium are the spins alone, without the orbital moments that spin–orbit coupling brings. The real moments on uranium, and their order, may be quite different, or they may vanish.", "In our tests on UO₂, CeO₂ and CeF₃, the gap in r²SCAN+U was about 1 to 3 eV too narrow (against the measured gaps in Chen and Kaltsoyannis, J. Phys. Chem. C 126, 11426, 2022; Lukens et al., Chemical Science, 2023; and Itoh et al., Journal of Luminescence, 2009).", "With spin–orbit coupling a gap in r²SCAN+U is usually too narrow, so it needn't be nearer the real one than the gap without.", "r²SCAN+U can choose the wrong magnetic order, or give one to a crystal that really has none."], "caution": "Some of these results are doubtful; see the notes after them.", "values": {"neel_temperature_K": null}, "structure": {"cell": {"a": 7.234, "b": 9.736, "c": 7.899, "beta": 113.51}, "sites": [["Ba", "4e", 0, 0.338, 0.25], ["Al", "4e", 0, 0.6879, 0.25], ["U", "4a", 0, 0, 0], ["O", "4e", 0, 0.0732, 0.25], ["O", "8f", 0.0912, 0.2056, 0.6153], ["O", "8f", 0.1897, 0.4269, 0.8972]], "relaxed_in": "r²SCAN+U (U = 1 eV on uranium)", "starting_structure": "a calculated one from the Alexandria database"}, "ground_state": {"method": "r²SCAN+U", "program": "dft", "energy_above_hull_meV_per_atom": 50, "magnetic_order": "antiferromagnetic"}, "notes_on_the_results": {"notes": ["Because of the f moments of U, none of the figures below is given as a value.", "They are fitted to E = −Σ J e·e over pairs of unit vectors, so a positive J favours parallel spins. There are 7 couplings, out to 7.9 Å, which take in those of longer bonds. The fit misses the energies by 0.00 meV per spin, where those energies span 2.9 meV per spin. The spins are U 1.0 μB, by the orders' net moments. Spin–orbit coupling is left out, and the functional describes the f moments of U badly, so what follows may be far from the truth. One of the orders lies 0.08 meV per spin below the calculated order.", "The chief couplings in meV, each with the first atom's number of such neighbours and how their spins lie: U–U −1.37 (2 at 3.95 Å, opposed), −0.05 (2 at 6.06 Å, parallel), +0.01 (2 at 6.06 Å, parallel), 0.00 (4 at 6.40 Å, opposed), −0.04 (2 at 6.72 Å, opposed), 0.00 (2 at 7.23 Å, parallel), +0.02 (2 at 7.90 Å, parallel).", "All of one atom's couplings add up to: U +2.79 meV. In such a sum each counts as positive where it favours this order. In the model, parallel spins lie 2.8 meV per spin above this order, with the structure held.", "Cooled in UppASD, the model ends in another collinear order, 0.08 meV per spin below this order. That gain is 5.6% of the cooled state's energy. In that state the U–U pairs at 6.06 Å that are parallel in this order have a mean cosine of −1.00, and the U–U pairs at 6.40 Å that are opposed in this order have a mean cosine of +1.00.", "In a classical Monte Carlo (UppASD) the cooled state orders at 3.8 K, against 11 K in mean field. That state isn't the collinear order that was calculated. The Curie–Weiss temperature is −11 K for these classical spins."]}, "run_times": {"this_property": ["r²SCAN+U single point, 15 runs (spin-polarised): from 26 s to 1.7 min (both of those: 32 atoms, 24 k-points) on 16 vCPUs (Intel Xeon), summing to 12 min.", "r²SCAN+U single point (16 atoms, 45 k-points, spin-polarised): 71 s on 4 vCPUs (Intel Xeon).", "UppASD, classical Heisenberg Monte Carlo temperature scan with the model's ground state (2 spins and 16 couplings per cell, supercells of some thousands of spins): 22 s on 16 vCPUs (Intel Xeon).", "Together these used 3.5 vCPU-hours."]}}